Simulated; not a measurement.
{"formula": "KFe2Se3", "space_group": "Cmcm", "property": "magnetocrystalline anisotropy and orbital moments", "method": {"name": "r²SCAN with spin–orbit coupling, by second variation with a local stand-in for r²SCAN's exchange–correlation kernel in the spins' response", "program": "dft", "known_error": "On insulators with first-row d³ or high-spin d⁵ ions in our tests, it missed the measured anisotropy by up to 0.35 meV per magnetic atom."}, "notes": ["Orbital moments are means over a site's atoms, within atomic spheres, in second variation, and positive where parallel to the atom's spin.", "The finest k-mesh has 144 points, with 329 empty bands and a smearing of 0.05 eV.", "The anisotropy is for 0 K, and includes the dipolar energy. We haven't tested the orbital moments against measurements.", "The remaining notes are on the crystal's structure and ground state.", "r²SCAN can choose the wrong magnetic order, or give one to a crystal that really has none."], "caution": "Some of these results are doubtful; see the notes after them.", "structure": {"cell": {"a": 9.346, "b": 11.753, "c": 5.694}, "sites": [["K", "4c", 0, 0.1664, 0.25], ["Fe", "8e", 0.355, 0, 0], ["Se", "4c", 0, 0.6227, 0.25], ["Se", "8g", 0.2185, 0.8849, 0.25]], "relaxed_in": "r²SCAN", "starting_structure": "a calculated one from the Materials Project"}, "values": {"anisotropy_constant_MJ_per_m3": 0.16, "anisotropy_energy_meV_per_magnetic_atom": 0.079, "easy_axis": "[1 0.02 0]", "hard_axis": "[−0.04 1 0]", "direction_is_clear_of_the_known_error": false, "orbital_moments_μB": {"spins along [1 0.02 0]": {"Fe": 0.057}, "spins along c": {"Fe": 0.062}}}, "ground_state": {"method": "r²SCAN", "program": "dft", "energy_above_hull_meV_per_atom": 0, "magnetic_order": "antiferromagnetic"}, "notes_on_the_results": {"notes": ["In the calculated order, spins are parallel out to 2.71 Å, and opposed in all of the Fe–Fe pairs at 2.85 Å and in all at 3.93 Å. The real crystal's pattern can be another.", "Spin–orbit coupling is added to the collinear state by second variation. In r²SCAN the spin moments within atomic spheres are Fe ±3.19 μB. Without spin–orbit coupling, and on a rough k-mesh, the gap is about 1.3 eV.", "The easiest direction comes out as [1 0.02 0]. Spins along c cost 0.079 meV per magnetic atom more, and along [−0.04 1 0], the hardest, 0.086. The barrier between the first two is K = 0.163 MJ/m³. In our tests on insulators semilocal functionals have missed by as much as this K, so which direction is easiest is in some doubt. The order has less symmetry than the crystal, and this is for the domain whose spins are reversed by the shortest step along [1 −1 0] and kept by that along [110].", "In meV per magnetic atom, the energy along c less that along [1 0.02 0] is made of −0.049 from spin–orbit coupling in second variation and +0.129 from the dipolar fields of every atom's moment, an anion's too (without a sample's shape). Half the change in each element's spin–orbit energy is K +0.001, Fe −0.117, Se +0.066. That splits what two elements cause together equally between them, and would add up to the first part if second order were exact.", "The remaining notes are on the crystal's structure and ground state.", "Without a U, the gap in r²SCAN of a compound with moments on an open d shell can be several times too narrow."]}, "run_times": {"this_property": ["r²SCAN single point with force-theorem magnetic anisotropy, 2 runs (24 atoms, 18 k-points, spin-polarised): 85 s and 17 min (144-point k-mesh for the non-self-consistent bands) on 16 vCPUs (AMD EPYC).", "pymatgen, Ewald sums of magnetic dipoles: 2 s on 4 vCPUs (AMD EPYC).", "Together these used 4.9 vCPU-hours."]}}